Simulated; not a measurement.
{"formula": "K2SiSeS2", "space_group": "C2/m", "property": "effective masses", "method": {"name": "r²SCAN+rVV10 without spin–orbit coupling or phonons, as the bare bands' conductivity masses, averaged over each edge's carriers at 300 K", "program": "The DFT code and BoltzTraP2 26.3.1", "known_error": "In our tests against HSE06 with spin–orbit coupling, r²SCAN's mean masses were 8% off for the electrons of 12 semiconductors and 13% off for the holes of nine, which were mostly too light."}, "notes": ["A carrier's mass is the harmonic mean over directions.", "The distance to the next band is the least at one k-point, among the states within 0.1 eV of the edge.", "Coordinates of k are in the reciprocal axes of the conventional cell.", "The remaining notes are on the crystal's structure and ground state.", "The gap in r²SCAN+rVV10 is typically 20 to 30% too narrow, by our tests."], "values": {"electron_mass_mₑ": 0.85, "electron_masses_by_direction_mₑ": {"along b": 0.64, "at 22° from the normal to the ab plane": 0.65, "along [10−1]": 2.5}, "electron_density_of_states_mass_mₑ": 0.97, "effective_density_of_conduction_states_at_300_K_per_cm3": 2.4e+19, "conduction_bottom_at": "zone-boundary point k = (1, 0, −0.5)", "distance_to_the_next_conduction_band_eV": 0.92, "hole_mass_mₑ": 1.6, "hole_masses_by_direction_mₑ": {"along b": 1.3, "at 8° from the normal to the ab plane": 1.3, "at 8° from a": 3.2}, "hole_density_of_states_mass_mₑ": 1.6, "effective_density_of_valence_states_at_300_K_per_cm3": 5.1e+19, "valence_top_at": "zone-boundary point k = (1, 0, 0)", "distance_to_the_next_valence_band_eV": 0.17}, "structure": {"cell": {"a": 12.984, "b": 6.672, "c": 9.38, "beta": 125.49}, "sites": [["K", "4i", 0.079, 0, 0.3668], ["K", "4i", 0.2978, 0, 0.1752], ["Si", "4i", 0.3818, 0, 0.8201], ["Se", "4i", 0.3892, 0, 0.5897], ["S", "4g", 0, 0.2564, 0], ["S", "4i", 0.2058, 0, 0.7765]], "relaxed_in": "r²SCAN+rVV10", "starting_structure": "a calculated one from the Open Quantum Materials Database"}, "ground_state": {"method": "r²SCAN+rVV10", "program": "dft", "energy_above_hull_meV_per_atom": 0, "magnetic_order": "none"}, "run_times": {"this_property": ["r²SCAN+rVV10 single point with band energies, 5 runs (12 atoms, 36 k-points): from 12 s (bands at 55 k-points) to 38 s (bands at 320 k-points) on 16 vCPUs (Intel Xeon), summing to 96 s.", "BoltzTraP2, band interpolation and Boltzmann transport (12 atoms, 5 bands, 537 irreducible k-points): 8 s on 4 vCPUs (AMD EPYC).", "Together these used 26 vCPU-minutes."]}}